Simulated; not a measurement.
{"formula": "BaSr2In2As4", "space_group": "C2/m", "property": "electric field gradients and quadrupole couplings", "method": {"name": "r²SCAN+rVV10", "program": "dft", "known_error": "In our tests on 74 crystals, 83 quadrupole couplings of various elements lay typically 10% from the measured ones, and within 25% four times in five, though small ones can be far off."}, "notes": ["The gradients are for atoms at rest. Vzz is the tensor's principal value of largest size. A coupling is the size of eQVzz/h, for the isotope's tabulated quadrupole moment Q (Stone, IAEA, INDC(NDS)-0833, 2021). A site's number counts its element's sites in the structure's order.", "Spin–orbit coupling is left out, which can move the gradients at and beside In. In our tests it moved some heavy elements' by next to nothing, and Bi's in Bi₂Se₃ by over half."], "caution": "The crystal's structure or ground state is in some doubt; see the notes after the results.", "values": {"sites": {"Ba": {"Vzz_1e21_V_per_m2": 8.56, "asymmetry": 0.33, "isotope": "137Ba", "quadrupole_coupling_size_MHz": 48.8, "highest_NQR_line_MHz": 24.9}, "Sr": {"Vzz_1e21_V_per_m2": 3.45, "asymmetry": 0.13, "isotope": "87Sr", "quadrupole_coupling_size_MHz": 25.4, "highest_NQR_line_MHz": 4.23}, "In": {"Vzz_1e21_V_per_m2": -7.58, "asymmetry": 0.59, "isotope": "115In", "quadrupole_coupling_size_MHz": 142, "highest_NQR_line_MHz": 22.9}, "As1": {"Vzz_1e21_V_per_m2": -10.6, "asymmetry": 0.29, "Vzz_axis": "at 71° to its shortest bond (to In)", "isotope": "75As", "quadrupole_coupling_size_MHz": 79.4, "highest_NQR_line_MHz": 40.2}, "As2": {"Vzz_1e21_V_per_m2": 27.9, "asymmetry": 0.17, "Vzz_axis": "at 13° to its shortest bond (to In)", "isotope": "75As", "quadrupole_coupling_size_MHz": 210, "highest_NQR_line_MHz": 105}}}, "structure": {"cell": {"a": 16.638, "b": 4.332, "c": 7.685, "beta": 109.43}, "sites": [["Ba", "2a", 0, 0, 0], ["Sr", "4i", 0.1253, 0, 0.545], ["In", "4i", 0.3298, 0, 0.011], ["As", "4i", 0.219, 0, 0.2204], ["As", "4i", 0.4734, 0, 0.2974]], "relaxed_in": "r²SCAN+rVV10", "starting_structure": "a calculated one from the Alexandria database"}, "ground_state": {"method": "r²SCAN+rVV10", "program": "dft", "energy_above_hull_meV_per_atom": 90, "magnetic_order": "none"}, "notes_on_the_results": {"notes": ["By Löwdin's projections, As1's p orbital along the axis of Vzz holds 1.37 electrons, and the two across it 1.24 each on average; As2's p orbital along the axis of Vzz holds 1.00 electrons, and the two across it 1.41 each on average. These counts move charge from anions to cations, so they compare only between sites with like neighbours, and to about 0.03 electron. In our tests such counts followed large changes of a gradient, but not always those of about 10%.", "The remaining notes are on the crystal's structure and ground state.", "In r²SCAN+rVV10, a gap as narrow as this crystal's is often half the real one, or less."]}, "run_times": {"this_property": ["r²SCAN+rVV10 single point with electric field gradients (9 atoms, 160 k-points): 24 s on 4 vCPUs (AMD EPYC).", "r²SCAN+rVV10 single point (9 atoms, 160 k-points): 37 s on 4 vCPUs (AMD EPYC).", "Together these used 4.1 vCPU-minutes."]}}